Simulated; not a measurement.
{"formula": "CeIr2B2", "space_group": "Fddd", "property": "magnetic moments under pressure", "method": {"name": "r²SCAN, from cells of slightly less and more volume with the shape and atoms relaxed, at 0 K", "program": "dft", "known_error": "In our tests of r²SCAN on three strongly magnetic metals, the net moment's fall with pressure was within 12% of the measured one in two of them, but three times too small in YFe₂, and in 29 crystals whose d ln m/d ln V was 1 or more, another meta-GGA found no magnetic order in half, and typically differed by a factor of two in the rest."}, "notes": ["The values leave out spin–orbit coupling.", "The remaining notes are on the crystal's structure and ground state.", "r²SCAN leaves the 4f electron of trivalent Ce at the Fermi level, which can make an insulator a metal. A partly filled 4f shell has several states in r²SCAN, and a calculation can end in one that is up to 0.1 eV per atom above the lowest.", "r²SCAN can give a metal moments that are too large, or that the real one lacks, and can choose the wrong order."], "caution": "The crystal's structure or ground state is in some doubt; see the notes after the results.", "values": {"log_moment_slope_with_log_volume": 0.59, "hydrostatic_bulk_modulus_GPa": 193}, "structure": {"origin_choice": 2, "cell": {"a": 6.041, "b": 9.397, "c": 10.608}, "sites": [["Ce", "8a", 0.125, 0.125, 0.125], ["Ir", "16g", 0.125, 0.125, 0.4947], ["B", "16f", 0.125, 0.4466, 0.125]], "relaxed_in": "r²SCAN", "starting_structure": "a measured one from the Crystallography Open Database"}, "ground_state": {"method": "r²SCAN", "program": "dft", "energy_above_hull_meV_per_atom": 0, "magnetic_order": "ferromagnetic", "kind_of_order_is_decided_in_this_method": false}, "notes_on_the_results": {"notes": ["With 2% less and more volume (steps of 0.02 in ln V), and the shape and atoms relaxed, in the same magnetic order, the pressure changes by +4.01 and −3.70 GPa, which is a bulk modulus of 193 GPa. Each 1% of volume changes a by 0.44%, b by 0.28% and c by 0.29%.", "The integral of the spin density's size, which is 0.23 μB per atom, changes by −1.31% when squeezed and by +1.04% when stretched, so d ln m/d ln V is 0.59. The net moment changes by −0.017 and +0.014 μB per formula unit.", "The remaining notes are on the crystal's structure and ground state.", "The magnetic order is undecided, since the lowest states are too close to rank with confidence."]}, "run_times": {"this_property": ["r²SCAN relaxation in a fixed cell, 6 runs (10 atoms, 576 k-points, spin-polarised): from 1.7 min (3 steps) to 2.7 min (4 steps) on 16 vCPUs (AMD EPYC), summing to 12 min."]}}